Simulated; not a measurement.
{"formula": "Mg2Ag2Zn15", "space_group": "R-3m", "property": "plasma frequency and Fermi velocity", "method": {"name": "r²SCAN", "program": "The DFT code and BoltzTraP2 26.3.1", "known_error": "In our tests on 28 metals, its plasma frequencies missed the measured ones by 13% in the median and were mostly too high, most of all in the magnets Fe and FeSn, at 1.7 and 2.6 times the measured."}, "notes": ["BoltzTraP2 interpolated the bands from 4879 irreducible k-points. The sums over the Fermi surface are at 300 K, without spin–orbit coupling. The plasma frequency is Drude's, unscreened. All electrons are taken to have one mean free path λ, which isn't calculated. Correlations that make electrons heavier are left out."], "structure": {"cell": {"a": 8.95, "c": 12.743}, "sites": [["Mg", "6c", 0, 0, 0.3497], ["Ag", "6c", 0, 0, 0.1133], ["Zn", "9d", 0.5, 0, 0.5], ["Zn", "18f", 0.3033, 0, 0], ["Zn", "18h", 0.1612, 0.8388, 0.4868]], "relaxed_in": "r²SCAN", "starting_structure": "a calculated one from the Alexandria database"}, "values": {"plasma_frequency_eV": 5.64, "rms_fermi_velocity_1e5_m_per_s": 8.51, "resistivity_times_mean_free_path_1e-16_ohm_m2": 14.3, "lowest_plasma_frequency_eV": 5.54, "highest_plasma_frequency_eV": 5.82, "resistivity_times_mean_free_path_along_best_axis_1e-16_ohm_m2": 13.6, "resistivity_times_mean_free_path_along_worst_axis_1e-16_ohm_m2": 14.6}, "ground_state": {"method": "r²SCAN", "program": "dft", "energy_above_hull_meV_per_atom": 36, "magnetic_order": "none"}, "notes_on_the_results": {"notes": ["The plasma frequency is 5.54 eV in the ab plane and 5.82 along c, with a root mean square of 5.64. On their own k-mesh, these sums have 0.26 states per eV and atom at the Fermi level.", "The resistivity times λ is 14.6 × 10⁻¹⁶ Ω m² in the ab plane and 13.6 along c, with a harmonic mean of 14.3."]}, "run_times": {"this_property": ["r²SCAN single point with band energies, 15 runs (19 atoms, 175 k-points): from 10 s (bands at 44 k-points) to 1.8 min (bands at 1,220 k-points) on 16 vCPUs (AMD EPYC), summing to 14 min.", "BoltzTraP2, band interpolation and Boltzmann transport, 5 runs (19 atoms): from 6 s (8 bands, 44 irreducible k-points) to 29 s (9 bands, 1,794 irreducible k-points) on 4 vCPUs (AMD EPYC), summing to 61 s.", "BoltzTraP2, band interpolation and Boltzmann transport (19 atoms, 9 bands, 4,879 irreducible k-points): 1.7 min on 32 vCPUs (AMD EPYC).", "Together these used 4.6 vCPU-hours."]}}